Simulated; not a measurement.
{"formula": "CsRbK2V2O7", "space_group": "C2/m", "property": "refractive index and optical absorption", "method": {"name": "r²SCAN by independent particles, moved to HSE06's gap, without excitons, local fields, phonons or spin–orbit coupling", "program": "dft", "known_error": "In our tests on 54 crystals with direct gaps over 1.2 eV, it missed the refractive index measured below the gap by 3% on average, while Abbe numbers were about a quarter too high, and absorption near the edge was often only half the measured."}, "notes": ["The onsets share the error of HSE06's gap. In our tests on 35 oxides of early transition metals to which it gave over 4 eV, HSE06's gap was always wider than the measured one, mostly an edge of absorption, by 1.0 eV on average.", "The remaining notes are on the crystal's structure and ground state.", "In a chromate or an alkali metal's vanadate, the gap in r²SCAN can be too wide, as four were by 15 to 23% in our tests."], "structure": {"cell": {"a": 10.826, "b": 6.502, "c": 7.377, "beta": 103.94}, "sites": [["Cs", "2a", 0, 0, 0], ["Rb", "2c", 0, 0, 0.5], ["K", "4i", 0.3162, 0, 0.3118], ["V", "4i", 0.3666, 0, 0.7952], ["O", "2b", 0, 0.5, 0], ["O", "4i", 0.2268, 0, 0.8551], ["O", "8j", 0.1215, 0.289, 0.3325]], "relaxed_in": "r²SCAN", "starting_structure": "a calculated one from the Open Quantum Materials Database"}, "values": {"refractive_index_at_long_wavelengths": 1.75, "electronic_permittivity": 3.08, "refractive_index_at_589_nm": 1.79, "refractive_index_at_589_nm_by_polarisation": {"at 43° from c": 1.73, "along b": 1.81, "at 29° from a": 1.83}, "birefringence_at_long_wavelengths": 0.092, "birefringence_at_589_nm": 0.098, "abbe_number": 30, "onset_of_direct_absorption_at_1_per_μm_eV": 5.08, "onset_above_band_gap_eV": 0.01, "onset_of_direct_absorption_at_10_per_μm_eV": 5.28, "direct_absorption_at_589_nm_per_μm": 0, "efficiency_of_an_ideal_solar_cell_0.5_μm_thick_by_direct_absorption_percent": 0.0}, "ground_state": {"method": "r²SCAN", "program": "dft", "energy_above_hull_meV_per_atom": 37, "magnetic_order": "none"}, "notes_on_the_results": {"notes": ["Every transition is moved up by 1.20 eV, which makes the least direct gap 5.07 eV, as in HSE06. That is also its band gap.", "The transition across r²SCAN's least direct gap, at Γ, is weak: its Kane energy 2|p|²/m is 0.47 eV, as a mean over polarisations. The first transition at that point whose mean Kane energy is 1 eV or more lies 1.13 eV higher.", "Some polarisation reaches 1 per μm at 5.07 eV, and at 5.25 eV all of them do, a spread of 0.19 eV. The first polarisation lies at 15° from c and the last at 32° from a, 86° apart.", "Up to 12 eV, the mean ε₂, smoothed by 0.1 eV, has 6 peaks, of which the lowest in energy and the most prominent are 3.9 at 5.6 eV, 3.3 at 6.6 eV, 4.8 at 8.2 eV and 5.1 at 9.8 eV."]}, "run_times": {"this_property": ["HSE06 single point with band energies (13 atoms, 3×3×3 k-mesh, bands at 5 k-points): 17 s on 16 vCPUs (Intel Xeon).", "r²SCAN single point with independent-particle optics (13 atoms, 72 k-points, 112 bands, k·p interpolation between the k-points): 87 s on 4 vCPUs (Intel Xeon).", "r²SCAN single point with independent-particle optics (13 atoms, 72 k-points, 1 k-point for the optics, 37 empty bands): 32 s on 4 vCPUs (Intel Xeon).", "Together these used 12 vCPU-minutes."]}}